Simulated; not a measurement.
{"formula": "ScCoPt2", "space_group": "P4/mmm", "property": "orbital make-up of the electronic states", "method": {"name": "r²SCAN, with Löwdin's projections of the states", "program": "our DFT code", "known_error": "In our tests on 61 crystals, our DFT code and VASP agreed within 0.05 eV on a centre and 1 point on a share nine times in ten, but another choice of orbitals often changes a share by 10 to 60% of itself, and typically moves a centre by 0.1 eV, or by 0.3 for an early metal's d and 0.7 for a metal's p."}, "notes": ["Our DFT code projects the states on free atoms' orbitals, made orthogonal by Löwdin's method, and our own script averages over energy, so counts and shares are approximate.", "A shell's centre is the mean energy of the middle 80% of its filled states, over all its element's atoms, and its marks are the means around their 10% and 90% points. Its count includes its share of the bonds, so a formally empty shell has one too.", "Energies are from the Fermi level, and states are counted down to −12 eV, or −17 for Sc 3d. A shell may have gaps between its marks, so its centre is a mean and needn't be a level. Weight in a distant band can pull a mark far out, and the centre too.", "Densities of states are of both spins, and are converged to about 5%, except beside narrow peaks and in dips. Those at the Fermi level are averaged over about 0.1 eV, so beside a steep edge they take in its tail.", "The rest of the states lies in shells that aren't named, such as most elements' outer s, or in no orbital, as between the atoms. Most metals' empty p shells aren't projected on, so their neighbours' counts and shares take in part of that weight.", "The d shell of Sc is wide enough to take in part of the neighbours' states, so its weight in the filled states and at the Fermi level can be too high.", "These states are calculated without spin–orbit coupling, which would split Pt 5d.", "The remaining notes are on the crystal's structure and ground state.", "r²SCAN puts the magnetic metals Cr, Fe and Co too low in energy beside many of their compounds, so one that has been made can seem unstable, most of all where that element is among its competing phases.", "r²SCAN can give a metal moments that are too large, or that the real one lacks, and can choose the wrong order."], "caution": "The crystal's structure or ground state is in some doubt; see the notes after the results.", "structure": {"cell": {"a": 3.991, "c": 3.788}, "sites": [["Sc", "1a", 0, 0, 0], ["Co", "1c", 0.5, 0.5, 0], ["Pt", "2e", 0, 0.5, 0.5]], "relaxed_in": "r²SCAN", "starting_structure": "a calculated one from the Alexandria database"}, "values": {"filled_shells": {"Sc 3d": {"electrons_per_atom": 1.9, "centre_eV": -3.14, "lower_mark_eV": -5.7, "upper_mark_eV": -0.6}, "Co 3d": {"electrons_per_atom": 7.7, "centre_eV": -2.22, "lower_mark_eV": -4.5, "upper_mark_eV": -0.7}, "Pt 5d": {"electrons_per_atom": 9.0, "centre_eV": -3.72, "lower_mark_eV": -5.5, "upper_mark_eV": -1.7}}, "states_at_the_fermi_level_per_eV_per_atom": 0.34, "mean_states_per_eV_per_atom_in_ranges_from_the_fermi_level": {"−1.5 to 0 eV": 0.84, "−0.3 to 0 eV": 0.4, "0 to 0.3 eV": 0.34, "0 to 1.5 eV": 0.45}, "shares_at_the_fermi_level_percent": {"Co 3d": 34, "Pt 5d": 27, "Sc 3d": 14, "the rest": 25}, "states_at_the_fermi_level_per_eV_per_atom_of_its_element": {"Sc 3d": 0.19, "Co 3d": 0.45, "Pt 5d": 0.18}}, "ground_state": {"method": "r²SCAN", "program": "our DFT code", "energy_above_hull_meV_per_atom": 62, "magnetic_order": "antiferromagnetic"}, "notes_on_the_results": {"notes": ["Within 1.5 eV of the Fermi level the density of states, per eV and atom and averaged over about 0.1 eV, is highest (1.26) at −0.85 eV. Within 1.5 eV of the Fermi level it is lowest (0.32) at +0.35 eV.", "The remaining notes are on the crystal's structure and ground state.", "In its magnetic order, a distortion strains the crystal by up to 2.0%, which is averaged out in the structure that is given."]}, "run_times": {"this_property": ["Our DFT code, r²SCAN single point with density of states (8 atoms, 405 k-points, 2,312-point k-mesh for the density of states, spin-polarised): 80 s on 16 vCPUs (Intel Xeon)."]}}